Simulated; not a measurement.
{"formula": "CaCrAmO4", "space_group": "P-1", "property": "relaxed structure and formation energy", "method": {"name": "r²SCAN+U (U = 1 eV on Cr)", "program": "dft", "known_error": "On oxides and halides with a U in our tests, it missed measured formation enthalpies by 0.03 eV per atom and volumes by 1% on average."}, "notes": ["DFT took every step of the relaxation. No distortion of lower symmetry was looked for, except any that an order of spins or orbitals brings, so the crystal may be unstable against one.", "The values with spin–orbit coupling rest on a further run, with no atom moved and the spins started along c. All the others leave it out. With Pa to Cm we haven't tested the coupling's effect on the formation energy against measurement, and it can differ much between functionals and between programs.", "The hull is built from a list of measured and predicted phases of these elements, in the same method. Most of those were relaxed by a learned potential and then loosely by DFT, which in a few left the potential's cell as it was.", "The energies of the metals with a U, and of O₂, F₂ and Cl₂, each have a shift that is fitted to measured formation enthalpies.", "The density takes Am's mass number as 243.", "A label such as Cr1 counts that element's sites, in the structure's order.", "Nearly all the compounds of Am from which the hull is built are copies of like elements' compounds, so a missing competing phase is likelier than usual.", "A partly filled 5f shell has several states in r²SCAN, and a calculation can end in one that is up to 0.1 eV per atom above the lowest, with another gap and another ranking of the magnetic orders. An order of the 5f electrons can distort a crystal far more here than it really does: in our tests it strained a cubic one by 3.5%. In our tests against measurement, r²SCAN bound trivalent americium too weakly, by about 0.8 eV for each Am atom, and tetravalent by 0.4. So it can make americium divalent where it really isn't.", "The moments on americium are the spins alone, without the orbital moment. In trivalent americium, the usual kind, the orbital moment cancels the spin, so americium may really have no moment.", "Americium has no stable isotope, so this crystal is radioactive.", "Its two gaps alone don't show whether spin–orbit coupling has inverted the bands.", "With spin–orbit coupling a gap in r²SCAN+U is usually too narrow, unless the bands are inverted, so it needn't be nearer the real one than the gap without.", "r²SCAN+U can choose the wrong magnetic order, or give one to a crystal that really has none."], "values": {"formation_energy_eV_per_atom": -2.964, "energy_above_hull_meV_per_atom": 46, "band_gap_eV": 0.61, "gap_is_direct": false, "least_direct_gap_eV": 0.66, "density_g_per_cm3": 7.57, "volume_Å3_per_atom": 12.51, "magnetic_order": "ferrimagnetic", "kind_of_order_is_decided_in_this_method": true, "net_moment_μB_per_formula_unit": 0.0, "formation_energy_with_spin_orbit_eV_per_atom": -2.985, "band_gap_with_spin_orbit_eV": 0.38, "dimensions_of_bonding": 3, "is_polar": false, "nearest_neighbours_Å": {"Cr–O": 1.93, "Am–O": 2.27, "Ca–O": 2.31}, "neighbours": {"Ca": "9 O at 2.31 to 3.06 Å and 1 Cr at 3.07 Å", "Cr1 and Cr2": "6 O at 1.93 to 2.04 Å [CrO₆ octahedron]", "Am": "9 O at 2.27 to 3.13 Å and 2 Cr at 3.13 and 3.15 Å", "O1": "1 Cr at 2.04 Å, 3 Am (1 at 2.27, 1 at 2.63 and 1 at 2.80 Å) and 2 Ca at 2.42 and 3.06 Å", "O2": "2 Cr at 1.93 and 1.94 Å (162° apart), 2 Ca at 2.36 and 2.50 Å and 1 Am at 2.58 Å", "O3": "2 Cr at 1.93 and 1.94 Å (163° apart), 2 Am at 2.38 and 2.47 Å and 2 Ca at 2.59 and 2.90 Å", "O4": "1 Cr at 2.03 Å, 3 Ca (1 at 2.31, 1 at 2.50 and 1 at 2.94 Å) and 2 Am at 2.34 and 3.13 Å"}, "shortest_distances_of_other_pairs_Å": {"Ca–Ca": 3.42, "Am–Am": 3.47, "Ca–Am": 3.68, "Cr–Cr": 3.82}, "lowest_mixture_of_other_formulas": [{"formula": "CrAmO3", "space_group": "Pnma", "share_of_atoms": 0.714, "formation_energy_eV_per_atom": -2.897, "structure_is_by_analogy": true}, {"formula": "CaO", "space_group": "Fm-3m", "share_of_atoms": 0.286, "formation_energy_eV_per_atom": -3.293, "structure_is_from": "the Materials Project"}], "energy_above_that_mixture_meV_per_atom": 46}, "structure": {"cell": {"a": 5.381, "b": 5.433, "c": 6.534, "alpha": 90, "beta": 66.49, "gamma": 89.85}, "sites": [["Ca", "2i", 0.1633, 0.4896, 0.7159], ["Cr", "1a", 0, 0, 0], ["Cr", "1e", 0.5, 0.5, 0], ["Am", "2i", 0.3453, 0.9854, 0.2889], ["O", "2i", 0.1618, 0.0484, 0.6631], ["O", "2i", 0.2052, 0.2744, 0.0394], ["O", "2i", 0.294, 0.7805, 0.971], ["O", "2i", 0.3524, 0.5585, 0.3351]], "relaxed_in": "r²SCAN+U (U = 1 eV on Cr)", "before_relaxation": {"source": "a guess, made by putting other elements into another crystal's structure, with its cell estimated from like compounds, by learned potentials and a fit to DFT's volumes", "space_group": "C2/m", "cell": {"a": 11.856, "b": 5.369, "c": 5.47, "beta": 90.24}, "sites": [["Ca", "4i", 0.1427, 0, 0.5143], ["Cr", "2a", 0, 0, 0], ["Cr", "2d", 0, 0.5, 0.5], ["Am", "4i", 0.3584, 0, 0.0206], ["O", "4i", 0.17, 0, 0.9408], ["O", "4i", 0.3301, 0, 0.4348], ["O", "8j", 0.0212, 0.2548, 0.2443]]}}, "notes_on_the_results": {"notes": ["The crystal's relaxation began in space group C2/m with 14 atoms in the primitive cell, and didn't keep that symmetry.", "Through its 9 O, Ca shares faces with 1 Ca, 4 Cr and 4 Am, edges with 2 Ca and 2 Am, and corners with 4 Ca, 1 Cr and 4 Am. Through its 6 O, Cr1 shares faces with 4 Ca and 4 Am, and corners with 4 Cr (Cr–O–Cr 162 to 163°) and 2 Am. Through its 6 O, Cr2 shares faces with 4 Ca and 4 Am, and corners with 2 Ca and 4 Cr (Cr–O–Cr 162 to 163°). Through its 9 O, Am shares faces with 4 Ca, 4 Cr and 1 Am, edges with 2 Ca and 2 Am, and corners with 4 Ca, 1 Cr and 4 Am.", "The formation energy is relative to fcc Ca, Cr's fitted energy, distorted double hcp Am (antiferromagnetic in r²SCAN, unlike the real metal) and O₂'s fitted energy.", "Another structure of this formula, one built by analogy with a form of CaSmCrO₄, in space group Cmc2_1, lies 6 meV per atom above the crystal.", "Its opposed Cr and Am moments are equal, as in an antiferromagnet, and it counts as ferrimagnetic only because no symmetry relates their sites.", "Occupations of the d shells' natural orbitals, out of 1 for each spin, with U = 1 eV on Cr: Cr1, majority 0.98 × 2, 0.96, 0.31, 0.30 and minority 0.25, 0.24, 0.13, 0.12, 0.11; Cr2, majority 0.98 × 2, 0.97, 0.31, 0.30 and minority 0.25, 0.24, 0.12 × 2, 0.11.", "The band gap runs from the top of the valence bands at the zone-boundary point k = (0, 0, 0.5) in the spin of the positive moments to the bottom of the conduction bands at the zone-boundary point k = (0.5, 0.5, 0.5) in the other. The least direct gap within one spin lies at the zone-boundary point k = (0.5, 0.5, 0.5). r²SCAN puts the filled 5f levels of americium too high and the empty ones too low, so the real gap may be much wider than r²SCAN's, as it was by 1.5 to 2 eV in our tests of three dioxides. Here k is in the reciprocal axes of the conventional cell."]}, "run_times": {"relaxation_and_ground_state": ["r²SCAN+U single point, 2 runs (14 atoms, 50 k-points, spin-polarised): 61 to 98 s each on 4 vCPUs (Intel Xeon).", "r²SCAN+U single point, 26 runs (spin-polarised): from 16 s (28 atoms, 60 k-points, light settings) to 10 min (28 atoms, 144 k-points) on 16 vCPUs (Intel Xeon), summing to 45 min.", "r²SCAN+U search for the lowest filling of the orbitals (14 atoms, 18 k-points, spin-polarised, light settings): 2.1 min on 4 vCPUs (Intel Xeon).", "r²SCAN+U relaxation, 6 runs (spin-polarised): from 2.2 min (14 atoms, 120 k-points, 8 steps) to 24 min (28 atoms, 144 k-points, 9 steps) on 16 vCPUs (Intel Xeon), summing to 75 min.", "r²SCAN+U single point with band energies, 3 runs (14 atoms, spin-polarised): from 54 s (72 k-points, bands at 21 k-points) to 5.8 min (240 k-points, bands at 366 k-points) on 16 vCPUs (Intel Xeon), summing to 10 min.", "r²SCAN+U+SOC single point with band energies, 2 runs (14 atoms, 72 k-points): 9.5 min (bands at 21 k-points) and 31 min (with a search for the band edges over many further k-points) on 16 vCPUs (Intel Xeon).", "Together these used 46 vCPU-hours."]}}